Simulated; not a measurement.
{"formula": "TaNi6Zn", "space_group": "P-6m2", "property": "orbital make-up of the electronic states", "method": {"name": "r²SCAN, with Löwdin's projections of the states", "program": "our DFT code", "known_error": "In our tests on 61 crystals, our DFT code and VASP agreed within 0.05 eV on a centre and 1 point on a share nine times in ten, but another choice of orbitals often changes a share by 10 to 60% of itself, and typically moves a centre by 0.1 eV, or by 0.3 for an early metal's d and 0.7 for a metal's p."}, "notes": ["Our DFT code projects the states on free atoms' orbitals, made orthogonal by Löwdin's method, and our own script averages over energy, so counts and shares are approximate.", "A shell's centre is the mean energy of the middle 80% of its filled states, over all its element's atoms, and its marks are the means around their 10% and 90% points. Its count includes its share of the bonds, so a formally empty shell has one too.", "In our tests against measurement (in arXiv:1505.05245 and arXiv:2007.11150), r²SCAN put the d states of Zn and Cd 1.6 to 3.2 eV too high.", "Energies are from the Fermi level, and states are counted down to −12 eV, or −17 for Ta 5d and Zn 3d. A shell may have gaps between its marks, so its centre is a mean and needn't be a level. Weight in a distant band can pull a mark far out, and the centre too.", "Densities of states are of both spins, and are converged to about 5%, except beside narrow peaks and in dips. Those at the Fermi level are averaged over about 0.1 eV, so beside a steep edge they take in its tail.", "The rest of the states lies in shells that aren't named, such as most elements' outer s, or in no orbital, as between the atoms. Most metals' empty p shells aren't projected on, so their neighbours' counts and shares take in part of that weight.", "These states are calculated without spin–orbit coupling, which would split Ta 5d."], "structure": {"cell": {"a": 5.1, "c": 4.09}, "sites": [["Ta", "1a", 0, 0, 0], ["Ni", "3j", 0.5017, 0.4983, 0], ["Ni", "3k", 0.8276, 0.1724, 0.5], ["Zn", "1d", "1/3", "2/3", 0.5]], "relaxed_in": "r²SCAN", "starting_structure": "a calculated one, made by putting other elements into a structure from the Materials Project or the Crystallography Open Database and relaxing it with the learned potential PET-OMat"}, "values": {"filled_shells": {"Ta 5d": {"electrons_per_atom": 4.1, "centre_eV": -3.4, "lower_mark_eV": -5.3, "upper_mark_eV": -1.2}, "Ni 3d": {"electrons_per_atom": 8.9, "centre_eV": -1.93, "lower_mark_eV": -3.8, "upper_mark_eV": -0.5}, "Zn 3d": {"electrons_per_atom": 10.0, "centre_eV": -7.2, "lower_mark_eV": -7.3, "upper_mark_eV": -6.5}}, "states_at_the_fermi_level_per_eV_per_atom": 0.41, "mean_states_per_eV_per_atom_in_ranges_from_the_fermi_level": {"−1.5 to 0 eV": 1.86, "−0.3 to 0 eV": 1.38, "0 to 0.3 eV": 0.33, "0 to 1.5 eV": 0.52}, "shares_at_the_fermi_level_percent": {"Ni 3d": 73, "Ta 5d": 8, "the rest": 19}, "states_at_the_fermi_level_per_eV_per_atom_of_its_element": {"Ta 5d": 0.27, "Ni 3d": 0.4, "Zn 3d": 0.015}}, "ground_state": {"method": "r²SCAN", "program": "our DFT code", "energy_above_hull_meV_per_atom": 73, "magnetic_order": "none"}, "notes_on_the_results": {"notes": ["Within 1.5 eV of the Fermi level the density of states, per eV and atom and averaged over about 0.1 eV, is highest (2.51) at −0.80 eV. It stays above half of that from −2.93 to −0.53 eV, which reaches beyond those 1.5 eV. Within 1.5 eV of the Fermi level it is lowest (0.31) at +0.10 eV.", "The remaining notes are on the crystal's structure and ground state.", "The crystal lies 73 meV per atom above another structure of this formula, one built by analogy with a form of NbNi₆Zn, in space group P4/mmm."]}, "run_times": {"this_property": ["Our DFT code, r²SCAN single point with density of states (8 atoms, 576 k-points, 3,600-point k-mesh for the density of states): 79 s on 4 vCPUs (AMD EPYC)."]}}